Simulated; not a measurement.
{"formula": "Y2Ga2Al", "space_group": "P4/mbm", "property": "plasma frequency and Fermi velocity", "method": {"name": "r²SCAN", "program": "The DFT code and BoltzTraP2 26.3.1", "known_error": "In our tests on 28 metals, its plasma frequencies missed the measured ones by 13% in the median and were mostly too high, most of all in the magnets Fe and FeSn, at 1.7 and 2.6 times the measured."}, "notes": ["BoltzTraP2 interpolated the bands from 1575 irreducible k-points. The sums over the Fermi surface are at 300 K, without spin–orbit coupling. The plasma frequency is Drude's, unscreened. All electrons are taken to have one mean free path λ, which isn't calculated. Correlations that make electrons heavier are left out."], "structure": {"cell": {"a": 6.999, "c": 4.435}, "sites": [["Y", "4g", 0.1737, 0.6737, 0], ["Ga", "4h", 0.3714, 0.8714, 0.5], ["Al", "2b", 0, 0, 0.5]], "relaxed_in": "r²SCAN", "starting_structure": "a calculated one from the Alexandria database"}, "values": {"plasma_frequency_eV": 3.61, "rms_fermi_velocity_1e5_m_per_s": 4.64, "resistivity_times_mean_free_path_1e-16_ohm_m2": 18.5, "lowest_plasma_frequency_eV": 3.48, "highest_plasma_frequency_eV": 3.67, "resistivity_times_mean_free_path_along_best_axis_1e-16_ohm_m2": 18.2, "resistivity_times_mean_free_path_along_worst_axis_1e-16_ohm_m2": 19.2}, "ground_state": {"method": "r²SCAN", "program": "dft", "energy_above_hull_meV_per_atom": 2, "magnetic_order": "none"}, "notes_on_the_results": {"notes": ["The plasma frequency is 3.67 eV in the ab plane and 3.48 along c, with a root mean square of 3.61. On their own k-mesh, these sums have 0.50 states per eV and atom at the Fermi level.", "The resistivity times λ is 18.2 × 10⁻¹⁶ Ω m² in the ab plane and 19.2 along c, with a harmonic mean of 18.5."]}, "run_times": {"this_property": ["r²SCAN single point with band energies (10 atoms, 192 k-points, bands at 48 k-points): 16 s on 4 vCPUs (AMD EPYC).", "r²SCAN single point with band energies, 8 runs (10 atoms, 192 k-points): from 6 s (bands at 110 k-points) to 36 s (bands at 1,575 k-points) on 16 vCPUs (AMD EPYC), summing to 2.0 min.", "BoltzTraP2, band interpolation and Boltzmann transport, 5 runs (10 atoms, 7 bands): from 3 s (48 irreducible k-points) to 26 s (1,575 irreducible k-points) on 4 vCPUs (Intel Xeon), summing to 43 s.", "Together these used 37 vCPU-minutes."]}}